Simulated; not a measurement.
{"formula": "Na2MgZrS4", "space_group": "P2/m", "property": "orbital make-up of the electronic states", "method": {"name": "r²SCAN, with Löwdin's projections of the states", "program": "our DFT code", "known_error": "In our tests on 61 crystals, our DFT code and VASP agreed within 0.05 eV on a centre and 1 point on a share nine times in ten, but another choice of orbitals often changes a share by 10 to 60% of itself, and typically moves a centre by 0.1 eV, or by 0.3 for an early metal's d and 0.7 for a metal's p."}, "notes": ["Our DFT code projects the states on free atoms' orbitals, made orthogonal by Löwdin's method, and our own script averages over energy, so counts and shares are approximate.", "A shell's centre is the mean energy of the middle 80% of its filled states, over all its element's atoms, and its marks are the means around their 10% and 90% points. Its count includes its share of the bonds, so a formally empty shell has one too.", "Energies are from the valence-band top, and states are counted down to −17 eV. A shell may have gaps between its marks, so its centre is a mean and needn't be a level. Weight in a distant band can pull a mark far out, and the centre too.", "The shares of the highest filled and the lowest empty state are means over any states that are degenerate with them. Those within 0.3 eV can differ, since a flatter band nearby can outweigh that state.", "The rest of the states lies in shells that aren't named, such as most elements' outer s, or in no orbital, as between the atoms. Most metals' empty p shells aren't projected on, so their neighbours' counts and shares take in part of that weight.", "The remaining notes are on the crystal's structure and ground state.", "The gap in r²SCAN is typically 20 to 30% too narrow, by our tests."], "values": {"filled_shells": {"Zr 4d": {"electrons_per_atom": 2.5, "centre_eV": null, "lower_mark_eV": null, "upper_mark_eV": -1.4}, "S 3p": {"electrons_per_atom": 5.1, "centre_eV": -1.93, "lower_mark_eV": -3.5, "upper_mark_eV": -0.5}}, "shares_within_0.3_eV_of_the_valence_band_top_percent": {"S 3p": 97, "Zr 4d": 1, "the rest": 2}, "shares_within_0.3_eV_of_the_conduction_band_bottom_percent": {"Zr 4d": 78, "S 3p": 12, "the rest": 10}, "shares_of_the_highest_filled_state_percent": {"S 3p": 98, "the rest": 2}, "shares_of_the_lowest_empty_state_percent": {"Zr 4d": 81, "S 3p": 8, "the rest": 11}}, "structure": {"cell": {"a": 6.511, "b": 3.772, "c": 6.908, "beta": 108.27}, "sites": [["Na", "1a", 0, 0, 0], ["Na", "1e", 0.5, 0.5, 0], ["Mg", "1f", 0, 0.5, 0.5], ["Zr", "1g", 0.5, 0, 0.5], ["S", "2m", 0.2439, 0, 0.7147], ["S", "2n", 0.2657, 0.5, 0.2794]], "relaxed_in": "r²SCAN", "starting_structure": "a calculated one from the Alexandria database"}, "ground_state": {"method": "r²SCAN", "program": "our DFT code", "energy_above_hull_meV_per_atom": 11, "magnetic_order": "none"}, "notes_on_the_results": {"notes": ["Part of Zr 4d lies far down, among the s bands, which pull its lower mark down to −9.8 eV, and can pull its centre too, which comes out at −3.27 eV, so neither is given as a value."]}, "run_times": {"this_property": ["Our DFT code, r²SCAN single point with density of states (8 atoms, 112 k-points, 1,215-point k-mesh for the density of states): 11 s on 16 vCPUs (Intel Xeon)."]}}